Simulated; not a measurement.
{"formula": "Cs3LiNp3S8", "space_group": "R-3m", "property": "band gap", "method": {"name": "HSE06, without phonons or spin–orbit coupling", "program": "dft", "known_error": "We have no test on such magnets, and in our tests on four magnetic dioxides of actinides HSE06 missed the measured gap by 0.3 eV on average."}, "notes": ["Whether the gap is direct is judged in the zone of the magnetic cell, which is twice as large as the crystal's primitive cell and folds its bands.", "HSE06 with spin–orbit coupling isn't set up here for magnets.", "Spin–orbit coupling, which is left out, splits a partly filled f shell, and may change this gap markedly.", "The remaining notes are on the crystal's structure and ground state.", "A partly filled 5f shell has several states in r²SCAN, and a calculation can end in one that is up to 0.1 eV per atom above the lowest, with another gap and another ranking of the magnetic orders.", "The ground state's moments on neptunium are the spins alone, without the orbital moments that spin–orbit coupling brings. The real moments on neptunium, and their order, may be quite different, or they may vanish.", "r²SCAN puts the filled 5f levels of neptunium too high and the empty ones too low, so the real gap may be much wider than r²SCAN's.", "r²SCAN+rVV10 can choose the wrong magnetic order, or give one to a crystal that really has none."], "structure": {"cell": {"a": 8.057, "c": 24.097}, "sites": [["Cs", "9d", 0.5, 0, 0.5], ["Li", "3a", 0, 0, 0], ["Np", "9e", 0.5, 0, 0], ["S", "6c", 0, 0, 0.2715], ["S", "18h", 0.1603, 0.8397, 0.6082]], "relaxed_in": "r²SCAN+rVV10", "starting_structure": "a calculated one from the Alexandria database"}, "values": {"band_gap_eV": 2.33, "gap_type": "indirect, but nearly direct", "least_direct_gap_eV": 2.35, "band_gap_with_spin_orbit_eV": null}, "ground_state": {"method": "r²SCAN+rVV10", "program": "dft", "energy_above_hull_meV_per_atom": 37, "band_gap_eV": 1.16, "magnetic_order": "antiferromagnetic"}, "run_times": {"this_property": ["HSE06 single point with band energies, with its SCF unconverged, 2 runs (30 atoms, 8 k-points, bands at 5 k-points, spin-polarised): 3.6 to 4.0 min each on 32 vCPUs (Intel Xeon).", "PBEsol+U single point, 2 runs (30 atoms, 4 k-points, spin-polarised): 86 s to 9.4 min each on 4 vCPUs (Intel Xeon).", "PBEsol+U search for the lowest filling of the orbitals (30 atoms, 4 k-points, spin-polarised, light settings): 11 min on 4 vCPUs (Intel Xeon).", "HSE06 single point with band energies (30 atoms, 8 k-points, bands at 5 k-points, spin-polarised): 19 min on 32 vCPUs (Intel Xeon).", "Together these used 15 vCPU-hours."]}}